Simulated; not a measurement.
{"formula": "V4W5Mo4", "space_group": "C2/m", "property": "optical response and colour of a metal", "method": {"name": "r²SCAN", "program": "dft", "known_error": "In our tests on 21 metals, its reflectance near 633 nm missed the measured one by 4 percentage points in the median, but by 19 to 28 in copper, TiN and AuAl₂, and in an earlier test by 38 in VN."}, "notes": ["The spectrum is that of independent particles, without local fields or spin–orbit coupling. The free electrons' damping isn't calculated, but taken as 0.1 eV. The transitions between bands are smeared by 0.1 eV, and their lifetimes, which would smooth peaks and dips, are left out.", "A reflectance is a flat surface's at normal incidence, and the colour is that of its mirror reflection in daylight. They and ε are means over polarisations. The film is free-standing and has that mean ε, and the sunlight is AM1.5G. The sphere is far smaller than the wavelength, and a value for a range is a mean over photon energy.", "The lowest plasmon is taken as the first energy at which ε₁ rises through zero with an ε₂ under 2, or under 5 if that zero is sharp. The strongest peak of energy loss can lie far higher. Over 8 eV ε₁ often grazes zero, so the plasmon can be many eV wide, and another zero could have counted. Its energy hasn't been tested against measurement."], "structure": {"cell": {"a": 12.818, "b": 4.401, "c": 8.061, "beta": 120.91}, "sites": [["V", "4i", 0.0744, 0, 0.6881], ["V", "4i", 0.3856, 0, 0.4603], ["W", "2a", 0, 0, 0], ["W", "4i", 0.306, 0, 0.7658], ["W", "4i", 0.4615, 0, 0.1591], ["Mo", "4i", 0.1524, 0, 0.3873], ["Mo", "4i", 0.2321, 0, 0.0779]], "relaxed_in": "r²SCAN", "starting_structure": "a calculated one from the Alexandria database"}, "values": {"unscreened_plasma_energy_of_free_electrons_eV": 6.3, "least_unscreened_plasma_energy_over_polarisations_eV": 6.16, "polarisation_of_plasmon_and_onset": "none, as they are those of the mean ε", "lowest_plasmon_eV": 10.91, "interband_onset_eV": null, "reflectance_percent": {"450 nm": 57, "550 nm": 56, "633 nm": 59, "650 nm": 59}, "permittivity_at_633_nm": {"ε1": -1.3, "ε2": 26}, "interband_ε2": {"0.5 eV": 56, "0.75 eV": 41, "1 eV": 39, "1.25 eV": 37, "1.5 eV": 32, "2 eV": 25, "3 eV": 22, "5 eV": 20}, "plasmonic_quality_−ε1/ε2_at_633_nm": 0.05, "colour_CIELAB": {"L*": 80, "a*": 2, "b*": 0, "C*": 2}, "sunlight_absorbed_by_an_opaque_piece_percent": 35, "daylight_through_a_10_nm_film_percent": 17, "width_of_hyperbolic_range_eV": 0.0, "absorption_of_a_small_sphere_in_water_um2_per_um3": {"400 to 700 nm": 10, "700 to 1350 nm": 4.0}, "mean_interband_ε2_from_800_to_2500_nm": 40}, "ground_state": {"method": "r²SCAN", "program": "dft", "energy_above_hull_meV_per_atom": 29, "magnetic_order": "none"}, "notes_on_the_results": {"notes": ["The free electrons' plasma energy is 6.30 eV (6.4 at 49° from c, 6.3 along b and 6.2 at 18° from a). The mean ε₁ first rises through zero at 2.07 eV, but with an ε₂ of 25 that is too damped to count as a plasmon. The lowest zero that is sharp, or has little loss, is the plasmon at 10.91 eV.", "The mean ε₂ of the transitions between bands is already over 1 at 0.3 eV, the lowest energy that is looked at, so no onset is given. A clear window, in which it stays under 1 just above the plasmon, is looked for only where the plasmon lies under 5 eV.", "The absorption of a small sphere of it in water has no strong, clear peak between 0.5 and 5 eV, but rises to 25 μm² per μm³ by 5 eV. The sphere's plasmon needs ε₁ near −3.5 and a small ε₂.", "From 2.79 eV to 2.96 eV, ε₁ is negative for one polarisation and positive for another, and that is the widest of several such stretches. But to count as hyperbolic it has to be larger in size than ε₂ in both, and no such range is 0.05 eV wide. Within that stretch it comes nearest at 2.84 eV, where ε is −0.17 + 24i along b and 0.38 + 23i at 4° from a."]}, "run_times": {"this_property": ["r²SCAN single point with independent-particle optics (13 atoms, 320 k-points, 80-point k-mesh for the optics, 216 bands, k·p interpolation between the k-points): 96 s on 16 vCPUs (AMD EPYC)."]}}